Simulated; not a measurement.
{"material": "amorphous Ge₂₀Te₅₂S₂₈", "nominal_atomic_percent": {"Ge": 20.0, "S": 28.0, "Te": 52.0}, "how_its_cells_were_made": "A learned potential (a NEP) cooled 6 melts of about 100 atoms (starting temperature 1200 K) at 0.7 K/ps, under 0.3 GPa, and another, PET-MAD, annealed them. VASP, in r²SCAN+rVV10 without spin, then relaxed each glass's atoms and volume at 0 K. The melts were cooled under a load, which was chosen to bring six trial glasses near their measured densities. So fast a quench leaves more disorder than a real glass has, and the composition may really crystallise or unmix.", "cell": "Number 2 of 6. One cell's values scatter about the glass's.", "atoms_in_the_cell": {"Ge": 20, "S": 28, "Te": 52}, "structure": {"method": "A learned potential's quench, last relaxed in r²SCAN+rVV10 by our DFT code.", "cubic_cell_side_angstrom": 14.75, "positions_angstrom": {"Ge": [[13.88, 5.73, 12.47], [1.27, 3.25, 13.86], [10.07, 5.7, 4.27], [0.32, 1.38, 3.25], [7.31, 5.91, 2.22], [12.38, 7.69, 0.49], [0.75, 8.47, 1.9], [6.63, 12.78, 0.02], [1.54, 2.98, 6.1], [9.33, 11.67, 0.69], [4.23, 0.02, 2.45], [6.47, 0.58, 4.27], [6.76, 4.74, 5.42], [12.78, 7.01, 9.28], [13.11, 5.17, 6.11], [2.14, 1.07, 1.56], [12.65, 4.39, 14.07], [9.59, 8.61, 2.41], [0.62, 5.11, 3.58], [9.65, 0.85, 4.63]], "S": [[2.6, 3.2, 0.91], [11.68, 6.15, 7.51], [7.44, 8.1, 2.72], [6.64, 5.73, 0.11], [11.53, 4.13, 4.86], [1.45, 9.59, 3.66], [1.27, 5.33, 13.01], [8.13, 13.87, 4.59], [9.69, 10.81, 2.77], [8.55, 6.0, 5.86], [9.21, 4.78, 2.42], [13.18, 5.12, 10.44], [7.61, 10.76, 14.31], [10.95, 7.73, 3.95], [1.02, 0.96, 5.33], [13.33, 9.05, 1.98], [13.92, 2.55, 14.31], [6.11, 1.28, 2.18], [10.17, 8.13, 0.31], [4.43, 14.62, 4.72], [8.47, 13.71, 0.91], [2.44, 4.37, 4.62], [12.62, 5.62, 1.21], [14.27, 6.59, 4.85], [5.69, 5.08, 3.5], [14.42, 3.73, 7.22], [14.07, 3.39, 3.05], [1.3, 6.29, 1.8]], "Te": [[10.77, 1.35, 2.43], [9.16, 12.7, 8.48], [1.32, 14.13, 14.53], [6.67, 10.88, 5.03], [3.18, 7.92, 11.25], [6.37, 2.71, 10.95], [8.36, 5.32, 9.9], [10.97, 8.57, 10.43], [13.57, 13.95, 9.3], [7.01, 1.99, 13.51], [6.06, 8.2, 6.36], [5.64, 14.17, 8.31], [9.19, 5.73, 12.52], [11.78, 11.7, 14.56], [3.01, 0.17, 8.71], [10.56, 2.19, 8.36], [1.66, 11.72, 6.63], [5.89, 10.2, 10.76], [0.92, 2.65, 10.22], [10.26, 3.43, 13.55], [13.43, 1.28, 11.07], [2.02, 6.32, 9.29], [3.73, 8.71, 4.18], [7.57, 2.26, 5.95], [9.09, 0.76, 10.2], [10.65, 0.17, 12.4], [12.42, 10.48, 8.02], [8.9, 7.93, 8.78], [4.36, 8.91, 0.82], [0.17, 8.24, 8.48], [8.35, 11.5, 10.86], [3.22, 9.13, 6.85], [4.03, 11.66, 12.23], [13.79, 11.81, 5.88], [13.49, 8.26, 12.94], [0.93, 12.74, 2.16], [5.36, 5.52, 7.4], [4.31, 6.12, 0.58], [11.55, 12.3, 11.91], [9.92, 10.59, 6.78], [5.78, 6.86, 10.87], [1.88, 9.3, 14.47], [5.73, 14.23, 12.8], [11.46, 0.38, 6.49], [2.51, 1.64, 12.21], [0.03, 12.01, 10.86], [5.58, 11.47, 7.42], [4.38, 4.5, 11.49], [13.23, 14.37, 2.72], [2.53, 11.81, 9.69], [4.7, 12.29, 1.7], [3.6, 2.74, 7.64]]}}, "density": {"method": "The volume that VASP's r²SCAN+rVV10 gave after the learned potential's quench.", "known_error": "It was about 4% under the measured density in 32 chalcogenide glasses and films.", "g_per_cm3": 4.65}, "thermal_conductivity": {"method": "Calculated by the harmonic theory of Allen and Feldman, in r²SCAN+rVV10 without spin, by our plane-wave PAW DFT code. That relaxed the cell's atoms again at its volume, to 0.003 eV/Å, and found its force constants by perturbation theory, at 300 eV and Γ. They were interpolated to 4×4×4 wavevectors. The long-ranged forces of the Born charges are left out in this cell, where the filled and empty levels at that k-point, which may be a defect's, lie within 0.5 eV, and the levels there are smeared by 0.05 eV. A mode's diffusivity sums its couplings to the others by the heat flux, and we gave that sum's delta function a Gaussian's standard deviation of 0.38 meV, which is four spacings of the lower half of the modes. The modes have Bose–Einstein statistics, and the structure is frozen at every temperature. Anharmonicity, the long free paths of sound waves, any electrons' heat and a film's interfaces are left out.", "known_error": "It usually reads low, and it failed its check on changes. For about 35 chalcogenide glasses and films at room temperature, it gave a median of about 0.75 of the measured value, and 0.6 to 1.15 for eight in ten. Most bulk selenides read about 0.7, as did Ge₂Sb₂Te₅, the best-measured film, while one laboratory's films and two Te-rich glasses mostly read high. It followed the changes among bulk Ge–Ga–Se glasses, but among like tellurides it did worse than assuming none. Other temperatures are unchecked, and many such glasses soften or crystallise below 600 K.", "cautions": ["Some of these results are doubtful; see the notes after them."], "at_300_k_w_per_m_k": 0.136, "along_x_y_and_z_at_300_k_w_per_m_k": [0.161, 0.124, 0.122], "by_temperature_w_per_m_k": {"100 K": 0.124, "150 K": 0.13, "200 K": 0.133, "250 K": 0.135, "300 K": 0.136, "400 K": 0.137, "500 K": 0.137, "600 K": 0.137}, "notes_on_the_results": {"cautions": ["In this cell, some interpolated modes away from Γ are imaginary, and are left out."]}}, "run_times": ["r²SCAN+rVV10 relaxation, perturbation theory and Allen–Feldman sums in our DFT code (100 atoms): 892 s on 16 vCPUs (AMD EPYC)."]}